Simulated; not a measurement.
{"material": "amorphous SiO₂/largely crystalline HfO₂ with an oxide layer of 50% Bi and 50% La", "family": "dipole layers between amorphous silica and largely crystalline hafnia", "design": {"dopant": "La", "codopant": "Bi", "share": 50}, "added_cations_1e14_per_cm2": {"Bi": 3.63, "La": 3.63}, "method": "Learned potentials made this structure. NEP89 quenched the two films, and PET-MAD relaxed them, and then, with every mass set to 25 u, melted the middle of the stack at 5000 K, held it at 3200 K for 4.5 ps, cooled it to 1400 K in 9 ps and then to 100 K, and relaxed it. r²SCAN at 500 eV (PAW, Γ point, dipole correction) then relaxed it for up to 12 steps, towards 0.12 eV/Å. Atoms tagged 0 stayed where the potentials put them, and those tagged 2 moved as one body. The undoped stacks' and crystalline oxides' values were calculated beforehand in the DFT code, with the same PAW files. A threshold shift is the vacuum step of a blank, which is the same stack with a layer of HfO₂, less this stack's.", "check_against_measurements": "This method missed its check: for six elements, differences between mean shifts were 0.32 V off, where 0.25 was allowed and predicting no change gives 0.44. That supports a large change's direction, and not its size. The other quantities are unchecked. No measured shift was compared for Bi.", "limits": "There is no silicon channel, gate metal or fixed charge, and the layer was put at the interface by hand. The potentials have no explicit long-range electrostatics. PET-MAD's energies favour large dipoles more than r²SCAN's do, so it probably exaggerates differences between layers. The slab's free faces can set its gap. The melt's height is fixed by an assumed volume for each oxide, which the added thickness mostly repeats.", "note": "This is one small glass. Its step scatters from glass to glass by 0.6 to 1.2 V, depending on the layer, so only the mean of many is a prediction. A state's shares are as the DFT code divides it among the atoms, and another division would give other shares.", "zero_of_the_shifts": "The blank only adds HfO₂ to HfO₂, which should shift nothing, yet its vacuum step lies 0.26 ± 0.05 V from that of the stack with no layer, for an unknown cause. So the zero of these shifts is unsure by about that much, and those from the blank were mostly more negative than the measured ones.", "threshold_shift_of_all_cells_V": {"mean": -0.727, "standard_error": 0.077, "cells": 128, "mean_from_the_stack_with_no_layer": -0.463}, "r2SCAN": {"vacuum_step_hafnia_less_silica_eV": -0.815, "slab_gap_eV": 3.474, "highest_filled_state_shares": {"O": 0.93, "Si": 0.0, "Hf": 0.05, "Bi": 0.01, "La": 0.01}, "lowest_empty_state_shares": {"O": 0.42, "Si": 0.01, "Hf": 0.04, "Bi": 0.49, "La": 0.05}, "threshold_shift_V": -0.777, "largest_force_left_eV_per_angstrom": 0.057, "dopants": {"Bi": {"effective_coordination_number": 3.39, "oxygen_bond_angstrom": 2.168, "share_of_its_oxygens_on_Si": 0.19, "share_of_its_oxygens_on_Hf": 0.69}, "La": {"effective_coordination_number": 5.55, "oxygen_bond_angstrom": 2.423, "share_of_its_oxygens_on_Si": 0.2, "share_of_its_oxygens_on_Hf": 0.7}}, "Si_O_Si_bridges": 46, "oxygens_on_one_Si": 4, "O_O_bonds": 0}, "structure_from_the_learned_potentials": {"cell_angstrom": [10.5, 10.5, 30.0], "elements": "O O O Si O Si O Si O O O Si Si O Si O Si O O Si O O O Si Si O O O Si Si O Si O Si O Si O Si O Si O O Si O Si O O O O Si O O O O O O O O O O Si O Si O Si O O O O O Si O O O O O Hf O Hf Hf Hf Hf O O O O Hf O O Hf O O Hf O O Hf O O Hf O O O Hf O O O O Hf O Hf Hf O O O Hf O Hf O Hf O Hf O O Hf O O O O O O O O O O Hf Hf O Hf O Hf O O Hf O O Bi La O O Bi O O O O O O La La Bi O La O Bi O", "tags": "00010110010111000001011011011100011010101001101101001010110000110101000111112111221121212222221222112111212122122211121211122221211211212212211211111111111111111111", "positions_angstrom": [[5.747, 2.725, 7.818], [1.735, 3.892, 5.85], [0.318, 4.396, 7.996], [6.303, 3.019, 9.288], [6.294, 5.914, 7.678], [4.897, 3.71, 11.781], [1.697, 4.111, 10.35], [0.259, 4.372, 6.369], [9.318, 0.576, 5.588], [8.188, 5.332, 12.353], [5.131, 6.697, 5.582], [0.019, 8.473, 11.887], [0.7, 5.003, 9.426], [0.492, 1.075, 12.683], [8.843, 1.992, 6.248], [10.344, 5.91, 5.966], [7.461, 5.685, 8.78], [9.013, 8.357, 6.228], [1.593, 8.544, 7.952], [6.802, 1.362, 11.709], [6.5, 4.325, 5.627], [6.786, 1.699, 10.106], [1.326, 8.85, 12.789], [5.953, 2.95, 6.229], [1.571, 7.937, 9.415], [6.525, 7.62, 12.322], [3.918, 0.04, 8.815], [9.879, 5.303, 10.346], [9.782, 5.49, 11.969], [4.202, 8.938, 9.181], [9.634, 3.344, 5.758], [9.035, 6.769, 6.43], [1.346, 0.962, 8.62], [2.022, 4.56, 11.901], [4.234, 8.9, 12.642], [6.416, 5.857, 6.049], [0.347, 8.464, 10.308], [2.049, 9.017, 6.469], [5.762, 2.448, 12.4], [10.226, 0.905, 8.651], [7.064, 6.362, 10.185], [4.352, 7.884, 7.921], [3.193, 3.701, 6.578], [1.518, 6.363, 9.2], [6.846, 6.116, 11.774], [0.735, 9.336, 5.612], [2.94, 8.454, 10.097], [5.601, 5.132, 12.209], [9.304, 1.963, 7.817], [5.612, 8.914, 11.821], [8.743, 6.346, 8.002], [9.842, 10.011, 7.924], [2.564, 6.006, 12.259], [4.4, 3.028, 5.665], [9.392, 9.618, 12.116], [3.531, 5.275, 7.059], [5.067, 3.636, 10.165], [3.331, 3.556, 12.262], [7.236, 1.981, 5.913], [2.794, 10.474, 6.577], [9.833, 9.723, 6.324], [7.792, 6.409, 5.474], [9.684, 0.733, 11.823], [8.32, 1.534, 12.255], [3.943, 6.858, 6.685], [9.838, 0.961, 10.215], [7.516, 4.09, 9.097], [10.042, 7.032, 12.399], [2.828, 7.73, 5.872], [3.059, 2.506, 7.7], [2.815, 0.906, 7.93], [6.345, 10.357, 12.069], [0.957, 10.16, 19.662], [2.19, 2.394, 20.643], [6.01, 5.572, 20.086], [6.078, 4.384, 17.018], [0.43, 5.601, 24.095], [8.861, 6.123, 18.638], [9.339, 4.191, 19.321], [0.238, 1.313, 20.481], [2.182, 8.265, 22.99], [7.429, 5.601, 24.095], [1.789, 2.274, 16.448], [9.025, 0.311, 20.536], [7.431, 6.854, 22.512], [0.638, 7.513, 18.551], [9.18, 8.264, 22.993], [5.621, 2.827, 20.813], [7.428, 4.13, 22.707], [5.677, 3.014, 22.997], [0.429, 9.38, 22.708], [9.178, 4.453, 24.522], [7.431, 0.349, 24.101], [7.428, 1.603, 22.52], [7.16, 0.278, 18.71], [0.43, 0.348, 24.102], [5.684, 9.702, 24.523], [2.18, 4.451, 24.525], [10.325, 2.359, 16.695], [9.216, 2.795, 20.936], [7.432, 9.382, 22.704], [3.659, 10.417, 19.13], [7.592, 6.814, 20.274], [3.733, 4.995, 19.329], [5.675, 1.646, 24.474], [5.316, 9.596, 17.001], [2.178, 6.894, 24.463], [0.23, 6.703, 20.403], [5.68, 6.896, 24.465], [3.928, 5.601, 24.093], [5.635, 3.972, 18.856], [3.926, 4.128, 22.705], [9.178, 9.7, 24.526], [9.181, 1.644, 24.474], [2.211, 8.837, 18.838], [9.195, 8.074, 20.783], [5.62, 9.435, 19.101], [2.177, 1.641, 24.476], [9.994, 6.419, 16.737], [5.677, 4.456, 24.519], [4.087, 1.482, 20.381], [5.732, 8.03, 20.853], [7.047, 8.025, 18.602], [2.178, 3.011, 23.0], [0.429, 6.853, 22.51], [3.93, 6.854, 22.51], [2.182, 9.699, 24.52], [10.443, 4.437, 17.395], [9.182, 6.894, 24.467], [9.264, 8.294, 16.514], [2.194, 7.625, 20.756], [0.429, 1.601, 22.518], [0.801, 4.852, 19.93], [4.842, 6.99, 15.374], [9.178, 3.013, 22.999], [4.178, 6.652, 20.378], [3.927, 1.602, 22.518], [5.682, 8.265, 22.991], [9.03, 5.459, 20.923], [3.932, 0.348, 24.101], [3.934, 9.381, 22.707], [5.692, 0.271, 20.704], [7.41, 1.496, 20.336], [0.43, 4.128, 22.708], [4.056, 7.862, 18.838], [6.45, 7.959, 16.21], [3.52, 0.725, 16.636], [2.061, 9.489, 16.992], [9.937, 0.426, 16.727], [7.233, 4.216, 15.238], [0.994, 7.04, 15.506], [8.417, 5.855, 15.659], [4.288, 2.429, 18.554], [2.68, 10.442, 14.539], [0.459, 4.516, 12.58], [10.436, 2.347, 18.764], [9.155, 9.498, 18.495], [3.036, 7.27, 14.102], [2.544, 0.156, 12.527], [8.727, 2.884, 15.669], [0.413, 9.406, 15.297], [5.458, 8.845, 10.184], [2.11, 3.739, 18.624], [7.543, 3.164, 19.032]]}, "structure_after_r2SCAN": {"cell_angstrom": [10.5, 10.5, 30.0], "elements": "O O O Si O Si O Si O O O Si Si O Si O Si O O Si O O O Si Si O O O Si Si O Si O Si O Si O Si O Si O O Si O Si O O O O Si O O O O O O O O O O Si O Si O Si O O O O O Si O O O O O Hf O Hf Hf Hf Hf O O O O Hf O O Hf O O Hf O O Hf O O Hf O O O Hf O O O O Hf O Hf Hf O O O Hf O Hf O Hf O Hf O O Hf O O O O O O O O O O Hf Hf O Hf O Hf O O Hf O O Bi La O O Bi O O O O O O La La Bi O La O Bi O", "tags": "00010110010111000001011011011100011010101001101101001010110000110101000111112111221121212222221222112111212122122211121211122221211211212212211211111111111111111111", "positions_angstrom": [[5.747, 2.725, 7.818], [1.735, 3.892, 5.85], [0.318, 4.396, 7.996], [6.291, 3.036, 9.289], [6.294, 5.914, 7.678], [4.912, 3.776, 11.762], [1.708, 4.156, 10.374], [0.259, 4.372, 6.369], [9.318, 0.576, 5.588], [8.223, 5.487, 12.341], [5.131, 6.697, 5.582], [0.09, 8.583, 11.886], [0.703, 5.019, 9.431], [0.5, 1.222, 12.631], [8.843, 1.992, 6.248], [10.344, 5.91, 5.966], [7.461, 5.685, 8.78], [9.013, 8.357, 6.228], [1.593, 8.544, 7.952], [6.821, 1.429, 11.708], [6.5, 4.325, 5.627], [6.78, 1.724, 10.1], [1.418, 9.066, 12.693], [5.953, 2.95, 6.229], [1.582, 7.946, 9.42], [6.505, 7.698, 12.29], [3.918, 0.04, 8.815], [9.891, 5.357, 10.348], [9.827, 5.596, 11.97], [4.216, 8.942, 9.172], [9.634, 3.344, 5.758], [9.035, 6.769, 6.43], [1.346, 0.962, 8.62], [2.047, 4.659, 11.919], [4.225, 9.098, 12.538], [6.416, 5.857, 6.049], [0.367, 8.52, 10.292], [2.049, 9.017, 6.469], [5.766, 2.506, 12.384], [10.226, 0.905, 8.651], [7.075, 6.415, 10.152], [4.352, 7.884, 7.921], [3.193, 3.701, 6.578], [1.515, 6.378, 9.177], [6.862, 6.207, 11.739], [0.735, 9.336, 5.612], [2.967, 8.437, 10.084], [5.639, 5.192, 12.144], [9.304, 1.963, 7.817], [5.629, 9.007, 11.777], [8.743, 6.346, 8.002], [9.842, 10.011, 7.924], [2.588, 6.104, 12.254], [4.4, 3.028, 5.665], [9.438, 9.709, 12.131], [3.531, 5.275, 7.059], [5.054, 3.666, 10.144], [3.358, 3.639, 12.269], [7.236, 1.981, 5.913], [2.794, 10.474, 6.577], [9.833, 9.723, 6.324], [7.792, 6.409, 5.474], [9.69, 0.82, 11.804], [8.337, 1.621, 12.249], [3.943, 6.858, 6.685], [9.824, 0.996, 10.197], [7.516, 4.09, 9.097], [10.14, 7.131, 12.387], [2.828, 7.73, 5.872], [3.059, 2.506, 7.7], [2.815, 0.906, 7.93], [6.409, 10.414, 12.052], [0.909, 10.999, 19.386], [2.14, 3.242, 20.368], [5.952, 6.418, 19.819], [6.017, 5.197, 16.831], [0.378, 6.433, 23.822], [8.844, 6.972, 18.416], [9.27, 5.0, 19.057], [0.198, 2.148, 20.208], [2.129, 9.098, 22.717], [7.377, 6.434, 23.822], [1.718, 3.049, 16.002], [8.988, 1.148, 20.272], [7.379, 7.686, 22.238], [0.596, 8.329, 18.275], [9.127, 9.097, 22.72], [5.562, 3.657, 20.552], [7.376, 4.962, 22.434], [5.625, 3.846, 22.724], [0.377, 10.212, 22.434], [9.126, 5.286, 24.249], [7.379, 1.182, 23.828], [7.375, 2.436, 22.246], [7.121, 1.099, 18.445], [0.378, 1.181, 23.828], [5.632, 10.534, 24.249], [2.128, 5.284, 24.251], [10.297, 3.187, 16.389], [9.182, 3.623, 20.661], [7.38, 10.215, 22.43], [3.606, 11.228, 18.881], [7.54, 7.649, 20.009], [3.657, 5.809, 19.127], [5.622, 2.478, 24.2], [5.258, 10.416, 16.752], [2.126, 7.726, 24.189], [0.162, 7.526, 20.133], [5.627, 7.729, 24.192], [3.876, 6.434, 23.82], [5.571, 4.791, 18.653], [3.874, 4.961, 22.432], [9.125, 10.533, 24.252], [9.129, 2.476, 24.2], [2.165, 9.664, 18.586], [9.144, 8.903, 20.506], [5.568, 10.263, 18.823], [2.125, 2.474, 24.202], [9.937, 7.242, 16.532], [5.625, 5.288, 24.246], [4.032, 2.3, 20.112], [5.687, 8.872, 20.573], [6.986, 8.831, 18.288], [2.125, 3.844, 22.726], [0.377, 7.685, 22.236], [3.878, 7.686, 22.236], [2.13, 10.532, 24.247], [10.339, 5.247, 17.132], [9.13, 7.727, 24.194], [9.263, 9.119, 16.243], [2.137, 8.461, 20.488], [0.377, 2.434, 22.244], [0.746, 5.669, 19.659], [4.839, 7.646, 15.346], [9.125, 3.846, 22.725], [4.131, 7.495, 20.118], [3.874, 2.435, 22.244], [5.63, 9.098, 22.717], [8.969, 6.274, 20.662], [3.88, 1.181, 23.827], [3.882, 10.214, 22.433], [5.642, 1.104, 20.43], [7.365, 2.306, 20.072], [0.377, 4.961, 22.434], [4.0, 8.676, 18.568], [6.437, 8.776, 15.963], [3.5, 1.523, 16.33], [2.013, 10.325, 16.749], [9.905, 1.261, 16.443], [7.158, 5.056, 15.07], [0.99, 7.74, 15.332], [8.289, 6.729, 15.49], [4.23, 3.244, 18.296], [2.806, 10.994, 14.268], [0.484, 4.61, 12.593], [10.411, 3.166, 18.479], [9.126, 10.35, 18.219], [2.989, 7.547, 14.088], [2.632, 0.365, 12.285], [8.72, 3.747, 15.336], [0.428, 10.22, 15.037], [5.496, 8.902, 10.143], [2.052, 4.586, 18.385], [7.486, 3.976, 18.78]]}, "run_times": ["melt and quench of 2 cells with the learned potential PET-MAD, 64 runs (164 atoms): 2,328 to 7,603 s each on 4 vCPUs (AMD EPYC, Intel Xeon).", "r²SCAN relaxation, 128 runs (164 atoms): 131 to 1,027 s each on 16 vCPUs (AMD EPYC, Intel Xeon).", "HSE06 single point, 4 runs (164 atoms): 417 to 1,067 s each on 16 vCPUs (AMD EPYC, Intel Xeon)."]}